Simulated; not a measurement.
{"formula": "MgCu2Zn", "space_group": "P4/mmm", "property": "relaxed structure and formation energy", "method": {"name": "r²SCAN", "program": "dft", "known_error": "On alloys and other crystals with few anions or none in our tests, it missed measured formation enthalpies by 0.05 eV per atom and volumes by 1.5% on average. Its competing phases and elements may have used any of our builds. Put on one zero, their energies agreed within 0.13 meV per atom in nine of ten, but about one magnetic run in fifty ended in another state."}, "notes": ["A learned potential took the relaxation's first steps, and DFT finished it. No distortion of lower symmetry was looked for, except any that an order of spins or orbitals brings, so the crystal may be unstable against one.", "The hull is built from a list of measured and predicted phases of these elements, in the same method. Most of those were relaxed by a learned potential and then loosely by DFT, which in a few left the potential's cell as it was.", "In our tests the cohesive energies of 22 transition metals missed by 0.4 eV per atom on average, and a compound carries its elements' errors in proportion.", "The states at the Fermi level are averaged over about 0.1 eV.", "The formation energy is relative to hcp Mg, fcc Cu and hcp Zn."], "structure": {"cell": {"a": 3.027, "c": 6.006}, "sites": [["Mg", "1a", 0, 0, 0], ["Cu", "2h", 0.5, 0.5, 0.2772], ["Zn", "1b", 0, 0, 0.5]], "relaxed_in": "r²SCAN", "before_relaxation": {"source": "a calculated one from the Alexandria database", "space_group": "P4/mmm", "cell": {"a": 3.054, "c": 6.138}, "sites": [["Mg", "1a", 0, 0, 0], ["Cu", "2h", 0.5, 0.5, 0.2756], ["Zn", "1b", 0, 0, 0.5]]}}, "values": {"formation_energy_eV_per_atom": -0.093, "energy_above_hull_meV_per_atom": 69, "cohesive_energy_eV_per_atom": 2.84, "band_gap_eV": 0.0, "states_at_fermi_level_per_eV_per_atom": 0.25, "unenhanced_sommerfeld_coefficient_mJ_per_K2_per_mol_of_atoms": 0.58, "density_g_per_cm3": 6.54, "volume_Å3_per_atom": 13.76, "magnetic_order": "none", "dimensions_of_bonding": 3, "is_polar": false, "nearest_neighbours_Å": {"Cu–Zn": 2.52, "Mg–Cu": 2.71}, "neighbours": {"Mg": "8 Cu at 2.71 Å, 2 Zn at 3.00 Å and 4 Mg at 3.03 Å", "Cu": "4 Zn at 2.52 Å, 5 Cu (1 at 2.68 and 4 at 3.03 Å) and 4 Mg at 2.71 Å", "Zn": "8 Cu at 2.52 Å and 2 Mg at 3.00 Å"}, "shortest_distances_of_other_pairs_Å": {"Zn–Zn": 3.03}, "lowest_mixture_of_other_formulas": [{"formula": "Mg2Cu3Zn", "space_group": "P6_3/mmc", "share_of_atoms": 0.375, "formation_energy_eV_per_atom": -0.173, "structure_is_from": "Alexandria"}, {"formula": "MgCuZn", "space_group": "Imma", "share_of_atoms": 0.375, "formation_energy_eV_per_atom": -0.208, "structure_is_from": "the Materials Project"}, {"formula": "Cu3Zn", "space_group": "Pm-3m", "share_of_atoms": 0.25, "formation_energy_eV_per_atom": -0.076, "structure_is_by_analogy": true}], "energy_above_that_mixture_meV_per_atom": 69}, "notes_on_the_results": {"notes": ["Another structure of this formula, one built by analogy with a form of MgAu₂Zn, in space group Fm-3m, is level with the crystal, and its volume is about 2% smaller.", "No lower state came from starting with parallel spins."]}, "run_times": {"relaxation_and_ground_state": ["The learned potential PET-MAD, first guess at the structure, which DFT may not use (4 atoms): 12 s on 4 vCPUs (AMD EPYC).", "r²SCAN single point, 4 runs (4 atoms): from 5 s (512 k-points, light settings) to 7 s (512 k-points, spin-polarised, light settings) on 4 vCPUs (AMD EPYC), summing to 24 s.", "r²SCAN relaxation (4 atoms, 648 k-points, 5 steps): 9 s on 4 vCPUs (AMD EPYC).", "r²SCAN relaxation (4 atoms, 3,872 k-points, 6 steps): 10 s on 16 vCPUs (AMD EPYC).", "r²SCAN single point with band energies (4 atoms, 810 k-points, bands at 337 k-points): 9 s on 4 vCPUs (AMD EPYC).", "Together these used 6.3 vCPU-minutes."]}}